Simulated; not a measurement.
{"formula": "MgZn2S3", "space_group": "Imm2", "property": "electric field gradients and quadrupole couplings", "method": {"name": "r²SCAN", "program": "dft", "known_error": "In our tests on 74 crystals, 83 quadrupole couplings of various elements lay typically 10% from the measured ones, and within 25% four times in five, though small ones can be far off."}, "notes": ["The gradients are for atoms at rest. Vzz is the tensor's principal value of largest size. A coupling is the size of eQVzz/h, for the isotope's tabulated quadrupole moment Q (Stone, IAEA, INDC(NDS)-0833, 2021). A site's number counts its element's sites in the structure's order.", "The remaining notes are on the crystal's structure and ground state.", "The gap in r²SCAN is typically 20 to 30% too narrow, by our tests."], "caution": "Some of these results are doubtful; see the notes after them.", "structure": {"cell": {"a": 3.869, "b": 11.63, "c": 5.489}, "sites": [["Mg", "2a", 0, 0, 0], ["Zn", "4d", 0, 0.3315, 0.001], ["S", "2b", 0, 0.5, 0.2335], ["S", "4d", 0, 0.1716, 0.2585]], "relaxed_in": "r²SCAN", "starting_structure": "a calculated one from the Alexandria database"}, "values": {"sites": {"Mg": {"Vzz_1e21_V_per_m2": -0.23, "asymmetry": 0.39, "isotope": "25Mg", "quadrupole_coupling_size_MHz": 1.09, "highest_NQR_line_MHz": 0.318}, "Zn": {"Vzz_1e21_V_per_m2": -0.34, "asymmetry": 0.82, "Vzz_axis": "at 22° to its shortest bond (to S)", "isotope": "67Zn", "quadrupole_coupling_size_MHz": 0.998, "highest_NQR_line_MHz": 0.272}, "S1": {"Vzz_1e21_V_per_m2": -4.38, "asymmetry": 0.8, "isotope": "33S", "quadrupole_coupling_size_MHz": 7.35, "highest_NQR_line_MHz": 4.05}, "S2": {"Vzz_1e21_V_per_m2": -3.7, "asymmetry": 0.17, "isotope": "33S", "quadrupole_coupling_size_MHz": 6.22, "highest_NQR_line_MHz": 3.12}}}, "ground_state": {"method": "r²SCAN", "program": "dft", "energy_above_hull_meV_per_atom": 21, "magnetic_order": "none"}, "notes_on_the_results": {"notes": ["Where the asymmetry is near 1, Vzz's sign and axis say little."]}, "run_times": {"this_property": ["r²SCAN single point with electric field gradients (6 atoms, 320 k-points): 9 s on 4 vCPUs (AMD EPYC)."]}}